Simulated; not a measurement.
{"film": "amorphous In–Ga–Zn oxide (In:Ga:Zn = 1:2:1)", "defect": "one added H", "method": "Plane-wave PAW DFT in VASP 6.6.1, with the potentials In_d, Ga_d_GW, Zn, O and H, at 450 eV, in a periodic amorphous cell of about 72 metal atoms, made self-consistent at the one k-point (¼, ¼, ¼). Each run begins with a rough one in PBEsol, which in a charged cell gives a BRMIX warning, as it starts from neutral atoms. Every run is a single point at a structure that r²SCAN relaxed in our DFT code, in a cell that a learned potential had quenched. A defect's structure is a minimum from a search about one site. It needn't be the lowest there, nor its charge the stable one. The cell has one defect for about 100 O, and a uniform background cancels any charge. Its O are matched to the perfect film's by the least movement, which also names any vacant site, and a distance from the defect is from the nearest of that site and its H. r²SCAN and LAK are meta-GGAs, and HSE06 is a screened hybrid. A quadrupole coupling, as NMR sees it, is C_Q = eQV_zz/h, where V_zz is the largest principal value in size of the electric field gradient at the nucleus, with the atoms at rest and no spin. η is that tensor's asymmetry, from 0 to 1, and near 1 the sign of C_Q means little. Q is 2.85783 for ²H, −25.58 for ¹⁷O, 772 for ¹¹⁵In, 107 for ⁷¹Ga and 122 for ⁶⁷Zn, in mb (Pyykkö, Mol. Phys. 116, 1328, 2018), the last good to 8%. The cores are frozen, so their polarisation is left out. The atoms described are any H, any hydroxyl's O, the nearest metal to any H on metal and, where electrons are trapped, the nearby metal or pair of metals whose spheres gain most s electrons in r²SCAN. Beside an H, those must also match the metals that hold the electrons in our DFT code. If that leaves no O or no metal, the most changed one is added, which is that within 4 Å whose 1s level the defect moves most, up or down. In, Ga and Zn count as bonded to O within 2.65, 2.35 and 2.5 Å, and to H within 2.45, 2.2 and 2.25, and H to O within 1.3.", "film's_making": "The film is modelled by 8 cubic, periodic and stoichiometric cells of 171 atoms, with no surface and no hydrogen of their own. A learned potential cooled each from a melt, at 10 K/ps from 1,900 to 700 K, at no pressure. r²SCAN relaxed the cells to zero pressure, though a cube keeps a shear stress of about 1 GPa, and aged them: it put a vacancy (neutral, and +2) or a proton at each O, or a hydride beside each metal atom, relaxed, undid that and relaxed again, and kept any form that was over 0.04 eV lower with no O–O or metal–metal bond. A wider search can still find lower ones. A sputtered or ALD film isn't made so, and its structure may differ.", "known_errors": "Against PySCF's r²SCAN with all electrons in 11 small molecules, the gradients at In, Ga and Zn were on average 10 to 12% too small with the usual potentials, and 2 to 4% with semicore ones, which free the next s and p shells. With either they were about 4% too small at O, and 3% too large at H. In four cells of amorphous InGaZnO₄, semicore potentials raised In's by 10%, Ga's by 9% and Zn's by 4%. No value here is corrected for that. In five defects' cells with the usual potentials, a cutoff of 600 eV or four k-points moved an element's in r²SCAN by under 1% on average. No larger cell was tried, and no second code has repeated a film.", "lab_check": "Against seven measured couplings of Zn, Ga and O in crystalline oxides and hydroxides, r²SCAN's median miss was 20%, which misses our bar of 15%, LAK's 20% and HSE06's 18%. r²SCAN's were 20 to 26% too small at three Ga, 43% at the one Zn, and up to 17% too large at three O. With semicore potentials, which we tried afterwards, its median miss was 18%. We found none at In or H, or in a film.", "series": "Quadrupole couplings: added H atoms in amorphous In–Ga–Zn oxide (In:Ga:Zn = 1:2:1)", "cell": {"name": "cell 8, site 113", "atoms_with_no_defect": "In18 Ga36 Zn18 O99", "side_Å": 12.93, "film's_density_g/cm³": 5.66}, "charge": "+1", "hydrogen_is": "a hydroxyl", "atoms_within_4_Å_of_the_defect_or_described_below,_by_their_numbers_in_this_cell,_xyz_in_Å": "H 171: 0.00 0.00 0.00; O 158: -0.01 0.43 0.89; O 113: 0.84 -0.38 -1.50; Ga 45: 1.74 0.80 1.42; O 77: -2.30 -0.82 -0.52; Ga 39: -2.31 -0.60 1.39; Ga 30: 0.35 1.10 -2.52; Zn 70: -0.82 2.31 1.34; Ga 44: 2.68 -0.51 -0.96; O 84: -1.20 -2.12 1.62; Zn 71: -1.32 -2.76 -0.15; O 75: -2.64 1.33 1.08; O 144: 3.01 0.96 0.06; O 132: -1.38 1.69 -2.38; In 2: -2.90 1.13 -1.11; O 92: 1.20 2.42 2.04; Zn 57: 1.06 -2.16 -2.45; O 139: 2.87 -1.98 0.17; O 148: 1.40 2.58 -2.10; O 101: 2.64 -0.35 2.49; O 123: -0.22 -3.35 -1.58; O 72: -0.88 3.82 0.16", "about_this_form": ["The film doesn't go back once this defect is undone, so its changes include a lasting rearrangement."], "nuclei": [{"nucleus": "²H of atom 171", "is": "a hydroxyl's H", "neighbours_(and_how_many_O_each_metal_has)": "nearest O at 0.985 and 1.76 Å; its O has Ga at 1.87 Å (4 O), Zn at 2.10 Å (5 O)", "C_Q_MHz": {"r²SCAN": 0.231, "LAK": 0.229, "HSE06": 0.232}, "η": {"r²SCAN": 0.06, "LAK": 0.06, "HSE06": 0.05}}, {"nucleus": "¹⁷O of atom 158", "is": "a hydroxyl's O", "neighbours_(and_how_many_O_each_metal_has)": "Ga at 1.87 Å (4 O), Zn at 2.10 Å (5 O); H at 0.985 Å", "from_the_defect_Å": 0.98, "in_the_perfect_film": "Ga at 1.83 Å (4 O), Ga at 1.95 Å (6 O), Zn at 1.98 Å (5 O)", "moved_from_there_Å": 0.38, "in_the_perfect_film_in_r²SCAN": {"C_Q_MHz": -5.42, "η": 0.9}, "C_Q_MHz": {"r²SCAN": 5.42, "LAK": 5.28, "HSE06": 5.57}, "η": {"r²SCAN": 0.83, "LAK": 0.94, "HSE06": 0.81}}, {"nucleus": "⁶⁷Zn of atom 71", "is": "the most changed metal within 4 Å", "neighbours": "O at 1.88, 1.90, 1.94 and 2.20 Å; nearest metal Ga at 2.83 Å", "from_the_defect_Å": 3.06, "in_the_perfect_film": "O at 1.84, 1.87 and 1.96 Å; nearest metal Zn at 2.79 Å", "moved_from_there_Å": 0.65, "in_the_perfect_film_in_r²SCAN": {"C_Q_MHz": 54.1, "η": 0.48}, "C_Q_MHz": {"r²SCAN": 37.6, "LAK": 37.8, "HSE06": 38.2}, "η": {"r²SCAN": 0.62, "LAK": 0.61, "HSE06": 0.67}}], "other_atoms_within_4_Å": {"columns": "the atom (and its neighbours), its distance from the defect in Å, C_Q in MHz in the perfect film in r²SCAN, the same here in r²SCAN, LAK and HSE06, and η here in r²SCAN", "rows": ["O 113 (Ga2Zn) 1.76 5.99 3.72 3.59 -3.81 0.98", "Ga 45 (4 O) 2.38 -18.3 -18.6 -18.7 -19.3 0.20", "O 77 (In2GaZn) 2.50 1.76 3.86 3.54 4.07 0.15", "Ga 39 (5 O, was 6 O) 2.77 -8.4 15.4 15.7 16.0 0.57", "Ga 30 (4 O) 2.77 -3.4 -6.4 -6.3 -6.7 0.74", "Zn 70 (5 O) 2.80 -17.4 7.3 7.5 -7.5 0.92", "Ga 44 (4 O) 2.89 -19.6 -22.5 -22.5 -23.5 0.99", "O 84 (GaZn2) 2.92 4.75 5.03 4.61 5.20 0.64", "O 75 (In2GaZn) 3.15 2.28 -1.54 -1.48 -1.65 0.39", "O 144 (InGa2) 3.16 6.01 5.79 5.48 5.97 0.35", "O 132 (InGaZn) 3.23 5.23 5.39 4.93 5.65 0.54", "In 2 (5 O) 3.31 78 -107 -106 -114 0.39", "O 92 (Ga2Zn2) 3.38 -2.10 2.24 2.13 2.32 0.76", "Zn 57 (5 O, was 4 O) 3.43 23.8 26.8 27.4 27.0 0.31", "O 139 (Ga3) 3.50 4.45 4.62 4.25 4.87 0.58", "O 148 (InGa2) 3.61 5.82 5.81 5.42 6.02 0.52", "O 101 (InGa2) 3.64 5.05 5.00 4.59 5.24 0.37", "O 123 (In2Zn2) 3.71 4.11 2.18 2.08 2.26 0.60", "O 72 (InGaZn) 3.92 4.47 4.57 4.22 4.82 0.27"]}, "run_times": ["r²SCAN ground state, with core levels and field gradients, in VASP, 2 runs (171 to 172 atoms): 720 to 905 s each on 16 vCPUs (AMD EPYC, Intel Xeon).", "LAK ground state, with core levels and field gradients, in VASP (172 atoms): 687 s on 16 vCPUs (AMD EPYC).", "HSE06 ground state, with core levels and field gradients, in VASP (172 atoms): 2,953 s on 16 vCPUs (Intel Xeon)."]}